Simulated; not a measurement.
{"formula": "BaSrZnO3", "space_group": "Cmcm", "property": "lattice thermal conductivity", "of": {"temperature_K": 300}, "method": {"name": "harmonic phonons by finite displacements in r²SCAN", "program": "Our DFT code for the forces and phonopy 4.13 for the interpolation, with our own scripts for the force constants and sums", "known_error": "In our tests of r²SCAN, 11 of 136 crystals with a measured structure had an imaginary mode, and in 7 crystals whose lowest mode was at 20i to 73i cm⁻¹, VASP's lay within 9 cm⁻¹ of it."}, "notes": ["Wavevectors q are in the reciprocal axes of the conventional cell. After ≡ comes the shortest equivalent one.", "The remaining notes are on the crystal's structure and ground state.", "The gap in r²SCAN is typically 20 to 30% too narrow, by our tests."], "structure": {"cell": {"a": 3.561, "b": 11.847, "c": 10.128}, "sites": [["Ba", "4c", 0, 0.242, 0.25], ["Sr", "4a", 0, 0, 0], ["Zn", "4c", 0, 0.517, 0.25], ["O", "4c", 0, 0.9285, 0.25], ["O", "8f", 0, 0.3805, 0.6009]], "relaxed_in": "r²SCAN", "starting_structure": "a calculated one from the Alexandria database"}, "values": {"conductivity_W_per_m_K": null}, "ground_state": {"method": "r²SCAN", "program": "our DFT code", "energy_above_hull_meV_per_atom": 88, "magnetic_order": "none"}, "notes_on_the_results": {"notes": ["No conductivity was calculated, since the Boltzmann equation needs every phonon to be real.", "There are imaginary modes at 1 of the 6 wavevectors that were calculated. The lowest calculated mode is 41i cm⁻¹ at the zone-boundary point q = (1, 0, 0) ≡ (0, 1, 0). It has 57% of its kinetic energy on Ba, 24% on Sr and 12% on O. So the crystal would distort at 0 K, unless zero-point motion prevents it. Heat can make such a structure stable, which harmonic phonons can't show."]}, "run_times": {"this_property": ["Our DFT code, r²SCAN single point, 15 runs (12 atoms, 96 k-points): 10 to 30 s each on 4 vCPUs, summing to 5.1 min.", "Our DFT code, r²SCAN single point, 41 runs (24 atoms, 48 k-points): 7 to 34 s each on 16 vCPUs, summing to 11 min.", "Our DFT code, r²SCAN DFPT permittivity and Born charges with their ground state (12 atoms, 80 k-points, further k-points of its own for the field's response): 33 s on 16 vCPUs (Intel Xeon).", "phonopy, phonon spectrum and thermal properties from given force constants (12 atoms): 2 s on 4 vCPUs (AMD EPYC).", "phonopy, phonon density of states from given force constants (12 atoms): 2 s on 4 vCPUs (AMD EPYC).", "Together these used 3.4 vCPU-hours."]}}